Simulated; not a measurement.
{"formula": "KZnF3", "space_group": "Pm-3m", "property": "relaxed structure and ground state", "method": {"name": "rVV10", "program": "VASP 6.6.1", "in_general": "The crystal is relaxed with density functional theory in VASP, a plane-wave PAW code, using rVV10, a nonlocal van der Waals functional, with spin. DFT starts from a learned potential's guess (PET-MAD or PET-OMat) where that lies near the starting structure, and from the starting structure too where the guess goes far. A few collinear magnetic orders are tried wherever a moment survives, and the relaxation keeps the starting symmetry unless such an order lowers it. All this is at 0 K, for perfectly ordered crystals, without zero-point energy, spin–orbit coupling or a Hubbard U. VASP gives the energies, forces and stresses, and our own optimiser moves the atoms and the cell, with the stress corrected for the finite cutoff."}, "structure": {"cell": {"a": 4.099}, "sites": [["K", "1a", 0, 0, 0], ["Zn", "1b", 0.5, 0.5, 0.5], ["F", "3c", 0, 0.5, 0.5]], "relaxed_in": "rVV10", "starting_structure": "a measured one from the Crystallography Open Database", "before_relaxation": {"space_group": "Pm-3m", "cell": {"a": 4.05}, "sites": [["K", "1a", 0, 0, 0], ["Zn", "1b", 0.5, 0.5, 0.5], ["F", "3c", 0, 0.5, 0.5]]}}, "values": {"volume_Å3_per_atom": 13.78, "density_g_per_cm3": 3.89, "formation_energy_eV_per_atom": -2.707, "band_gap_eV": 3.54, "least_direct_gap_eV": 5.18, "magnetic_order": "none"}, "measured": ["Measured at an unlisted temperature: a = 4.050 Å (Wyckoff, The Structure of Crystals, second edition, 1931; COD 5910077). Cells that old were often given in kX units, and so may be 0.2% too short. The relaxed volume is 3.7% larger."], "notes_on_the_results": {"notes": ["Relaxed KZnF₃: space group Pm-3m, 5 atoms in the primitive cell, 13.78 Å³ per atom, 3.89 g/cm³", "Neighbours: K has 12 F at 2.90 Å [KF₁₂ cuboctahedron]. Zn has 6 F at 2.05 Å [ZnF₆ octahedron]. F has 2 Zn at 2.05 Å (180° apart) and 4 K at 2.90 Å. The shortest K–Zn distance is 3.55 Å.", "Formation energy: −2.707 eV per atom, from bcc K (space group Im-3m), hcp Zn (space group P6_3/mmc) and F₂ molecules.", "Magnetism: no moments survive from a start with parallel spins.", "Band gap (rVV10): 3.54 eV, indirect, from R to Γ. The least direct gap is 5.18 eV, at Γ."]}, "run_times": {"this_calculation": ["VASP, rVV10 single point, 2 runs (5 atoms): 15 s (250 k-points) and 18 s (5×5×5 k-mesh, spin-polarised, light settings) on 16 vCPUs (AMD EPYC).", "The learned potential PET-OMat, finite-difference Hessian to precondition DFT's relaxation (5 atoms): 13 s on 4 vCPUs (AMD EPYC).", "VASP, rVV10 relaxation (5 atoms, 5×5×5 k-mesh, 3 steps): 27 s on 16 vCPUs (AMD EPYC).", "VASP, rVV10 single point with band energies (5 atoms, 128 k-points, bands at 52 k-points): 23 s on 16 vCPUs (AMD EPYC).", "Together these used 23 vCPU-minutes."]}}